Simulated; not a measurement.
{"formula": "YCu2Sn2", "space_group": "P2_1/m", "property": "optical response and colour of a metal", "method": {"name": "r²SCAN", "program": "dft", "known_error": "In our tests on 21 metals, its reflectance near 633 nm missed the measured one by 4 percentage points in the median, but by 19 to 28 in copper, TiN and AuAl₂, and in an earlier test by 38 in VN."}, "notes": ["The spectrum is that of independent particles, without local fields or spin–orbit coupling. The free electrons' damping isn't calculated, but taken as 0.1 eV. The transitions between bands are smeared by 0.1 eV, and their lifetimes, which would smooth peaks and dips, are left out.", "A reflectance is a flat surface's at normal incidence, and the colour is that of its mirror reflection in daylight. They and ε are means over polarisations. The film is free-standing and has that mean ε, and the sunlight is AM1.5G. The sphere is far smaller than the wavelength, and a value for a range is a mean over photon energy.", "r²SCAN puts the filled d bands of Cu too high, so any transitions from them begin too low, in a true metal by some tenths of an eV.", "The lowest plasmon is taken as the first energy at which ε₁ rises through zero with an ε₂ under 2, or under 5 if that zero is sharp. The strongest peak of energy loss can lie far higher. Over 8 eV ε₁ often grazes zero, so the plasmon can be many eV wide, and another zero could have counted. Its energy hasn't been tested against measurement.", "The remaining notes are on the crystal's structure and ground state.", "r²SCAN puts grey tin, the reference for Sn, about 0.1 eV per atom too far below white tin, the metal (against the real difference in Mehl et al., arXiv:2010.07168). So a metal's formation energy can be about 0.1 eV too high for each Sn atom, as our fit to measured intermetallics also finds, with a wide scatter. That changes its energy above the hull only where elemental Sn is a competing phase."], "structure": {"cell": {"a": 4.55, "b": 4.239, "c": 10.492, "beta": 92.53}, "sites": [["Y", "2e", 0.2194, 0.25, 0.2386], ["Cu", "2e", 0.2517, 0.25, 0.6397], ["Cu", "2e", 0.8321, 0.25, 0.9932], ["Sn", "2e", 0.3163, 0.25, 0.8778], ["Sn", "2e", 0.7445, 0.25, 0.5075]], "relaxed_in": "r²SCAN", "starting_structure": "a calculated one from the Alexandria database"}, "values": {"unscreened_plasma_energy_of_free_electrons_eV": 4.75, "least_unscreened_plasma_energy_over_polarisations_eV": 4.16, "polarisation_of_plasmon_and_onset": "in the direction in which the crystal conducts best", "lowest_plasmon_eV": 13.47, "interband_onset_eV": null, "reflectance_percent": {"450 nm": 54, "550 nm": 56, "633 nm": 56, "650 nm": 56}, "permittivity_at_633_nm": {"ε1": -0.62, "ε2": 22}, "interband_ε2": {"0.5 eV": 60, "0.75 eV": 41, "1 eV": 25, "1.25 eV": 20, "1.5 eV": 20, "2 eV": 22, "3 eV": 14, "5 eV": 7.4}, "plasmonic_quality_−ε1/ε2_at_633_nm": 0.03, "colour_CIELAB": {"L*": 80, "a*": -1, "b*": 2, "C*": 2}, "sunlight_absorbed_by_an_opaque_piece_percent": 40, "daylight_through_a_10_nm_film_percent": 22, "width_of_hyperbolic_range_eV": 0.0, "absorption_of_a_small_sphere_in_water_um2_per_um3": {"400 to 700 nm": 15, "700 to 1350 nm": 6.1}, "mean_interband_ε2_from_800_to_2500_nm": 30}, "ground_state": {"method": "r²SCAN", "program": "dft", "energy_above_hull_meV_per_atom": 41, "magnetic_order": "none"}, "notes_on_the_results": {"notes": ["The free electrons' plasma energy is 4.75 eV (5.1 along b, 4.9 perpendicular to the bc plane and 4.2 along c). The plasmon is given for light polarised in the direction in which the crystal conducts best. That polarisation's ε₁ first rises through zero at 1.36 eV, but with an ε₂ of 17 that is too damped to count as a plasmon. The lowest zero that is sharp, or has little loss, is the plasmon at 13.47 eV.", "For light polarised in the direction in which the crystal conducts best, the ε₂ of the transitions between bands is already over 1 at 0.3 eV, the lowest energy that is looked at, so no onset is given. A clear window, in which it stays under 1 just above the plasmon, is looked for only where the plasmon lies under 5 eV.", "At 633 nm, by axis, ε is −3.3 + 23i along a, 0.07 + 23i along b and 1.4 + 20i perpendicular to the ab plane. Depending on the polarisation, the reflectance runs from 53 to 58%, a contrast of 5 points.", "The absorption of a small sphere of it in water has no strong, clear peak between 0.5 and 5 eV, but rises to 72 μm² per μm³ by 5 eV. The sphere's plasmon needs ε₁ near −3.5 and a small ε₂.", "From 1.36 eV to 2.28 eV, ε₁ is negative for one polarisation and positive for another. But to count as hyperbolic it has to be larger in size than ε₂ in both, and no such range is 0.05 eV wide. Within that stretch it comes nearest at 1.52 eV, where ε is −8.9 + 22i nearly perpendicular to the bc plane and 5.2 + 20i along b."]}, "run_times": {"this_property": ["r²SCAN single point with independent-particle optics (10 atoms, 294 k-points, 147-point k-mesh for the optics, 147 bands, k·p interpolation between the k-points): 3.7 min on 4 vCPUs (Intel Xeon)."]}}